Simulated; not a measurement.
{"formula": "CoPd2Te2", "space_group": "Ibam", "property": "magnetic moments under pressure", "method": {"name": "r²SCAN, from cells of slightly less and more volume with the shape and atoms relaxed, at 0 K", "program": "dft", "known_error": "In our tests of r²SCAN on three strongly magnetic metals, the net moment's fall with pressure was within 12% of the measured one in two of them, but three times too small in YFe₂, and in 29 crystals whose d ln m/d ln V was 1 or more, another meta-GGA found no magnetic order in half, and typically differed by a factor of two in the rest."}, "notes": ["The values leave out spin–orbit coupling.", "The remaining notes are on the crystal's structure and ground state.", "r²SCAN puts the magnetic metals Cr, Fe and Co too low in energy beside many of their compounds, so this crystal's energy above the hull may be too high."], "caution": "The crystal's structure or ground state is in some doubt; see the notes after the results.", "values": {"log_moment_slope_with_log_volume": null, "hydrostatic_bulk_modulus_GPa": 96.1}, "structure": {"cell": {"a": 6.307, "b": 11.152, "c": 5.219}, "sites": [["Co", "4a", 0, 0, 0.25], ["Pd", "8j", 0.1319, 0.3935, 0], ["Te", "8j", 0.2163, 0.1422, 0]], "relaxed_in": "r²SCAN", "starting_structure": "a calculated one from the Materials Project"}, "ground_state": {"method": "r²SCAN", "program": "dft", "energy_above_hull_meV_per_atom": 72, "magnetic_order": "antiferromagnetic", "kind_of_order_is_decided_in_this_method": false}, "notes_on_the_results": {"notes": ["With 2% less and more volume (steps of 0.02 in ln V), and the shape and atoms relaxed, in the same magnetic order, the pressure changes by +2.07 and −1.78 GPa, which is a bulk modulus of 96.1 GPa. Each 1% of volume changes a by 0.44%, b by 0.41% and c by 0.15%.", "The moments are lost when squeezed, so no slope is given. From the squeezed cell to the stretched one, the integral of the spin density's size is 0.003, 0.114 and 0.168 μB per atom.", "The remaining notes are on the crystal's structure and ground state.", "The magnetic order is undecided, since the lowest states are too close to rank with confidence. DFT often gives a metal weak moments that the real one lacks, so this one's may not be real."]}, "run_times": {"this_property": ["r²SCAN relaxation in a fixed cell, 13 runs (20 atoms, 252 k-points, spin-polarised): from 1.8 min (2 steps) to 7.8 min (3 steps) on 16 vCPUs (AMD EPYC), summing to 52 min."]}}